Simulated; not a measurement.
{"formula": "YZr5Zn6", "space_group": "Immm", "property": "plasma frequency and Fermi velocity", "method": {"name": "r²SCAN", "program": "The DFT code and BoltzTraP2 26.3.1", "known_error": "In our tests on 28 metals, its plasma frequencies missed the measured ones by 13% in the median and were mostly too high, most of all in the magnets Fe and FeSn, at 1.7 and 2.6 times the measured."}, "notes": ["BoltzTraP2 interpolated the bands from 980 irreducible k-points. The sums over the Fermi surface are at 300 K, without spin–orbit coupling. The plasma frequency is Drude's, unscreened. All electrons are taken to have one mean free path λ, which isn't calculated. Correlations that make electrons heavier are left out."], "values": {"plasma_frequency_eV": 2.64, "rms_fermi_velocity_1e5_m_per_s": 3.05, "resistivity_times_mean_free_path_1e-16_ohm_m2": 22.8, "lowest_plasma_frequency_eV": 2.46, "highest_plasma_frequency_eV": 2.82, "resistivity_times_mean_free_path_along_best_axis_1e-16_ohm_m2": 20.8, "resistivity_times_mean_free_path_along_worst_axis_1e-16_ohm_m2": 25.9}, "structure": {"cell": {"a": 4.751, "b": 6.711, "c": 14.256}, "sites": [["Y", "2a", 0, 0, 0], ["Zr", "2d", 0.5, 0, 0.5], ["Zr", "4i", 0, 0, 0.3325], ["Zr", "4j", 0.5, 0, 0.1662], ["Zn", "4h", 0, 0.2389, 0.5], ["Zn", "8l", 0, 0.2554, 0.1696]], "relaxed_in": "r²SCAN", "starting_structure": "a calculated one from the Alexandria database"}, "ground_state": {"method": "r²SCAN", "program": "dft", "energy_above_hull_meV_per_atom": 32, "magnetic_order": "none"}, "notes_on_the_results": {"notes": ["The plasma frequency is 2.82 eV along a, 2.63 along b and 2.46 along c, with a root mean square of 2.64. On their own k-mesh, these sums have 0.54 states per eV and atom at the Fermi level.", "The resistivity times λ is 20.8 × 10⁻¹⁶ Ω m² along a, 22.3 along b and 25.9 along c, with a harmonic mean of 22.8."]}, "run_times": {"this_property": ["r²SCAN single point with band energies, 7 runs (12 atoms, 192 k-points): from 9 s (bands at 65 k-points) to 62 s (bands at 980 k-points) on 16 vCPUs, summing to 3.0 min.", "BoltzTraP2, band interpolation and Boltzmann transport, 4 runs (12 atoms): from 4 s (7 bands, 65 irreducible k-points) to 5 s (8 bands, 980 irreducible k-points) on 4 vCPUs, summing to 17 s.", "Together these used 50 vCPU-minutes."]}}